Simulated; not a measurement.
{"formula": "AgPSe2", "space_group": "P2_12_12_1", "property": "effective masses", "method": {"name": "r²SCAN+rVV10 without spin–orbit coupling or phonons, as the bare bands' conductivity masses, averaged over each edge's carriers at 300 K", "program": "The DFT code and BoltzTraP2 26.3.1", "known_error": "In our tests against HSE06 with spin–orbit coupling, r²SCAN's mean masses were 8% off for the electrons of 12 semiconductors and 13% off for the holes of nine, which were mostly too light."}, "notes": ["A carrier's mass is the harmonic mean over directions.", "The distance to the next band is the least at one k-point, among the states within 0.1 eV of the edge.", "Coordinates of k are in the reciprocal axes of the conventional cell.", "The remaining notes are on the crystal's structure and ground state.", "r²SCAN+rVV10 puts Cu's and Ag's filled d levels too high, so such a compound's gap is typically 0.6 to 1.1 eV too narrow, and can close."], "caution": "The crystal's structure or ground state is in some doubt; see the notes after the results.", "structure": {"cell": {"a": 4.744, "b": 6.946, "c": 12.394}, "sites": [["Ag", "4a", 0.0852, 0.0732, 0.3229], ["P", "4a", -0.0296, 0.8025, 0.6015], ["Se", "4a", 0.1618, 0.047, 1.0067], ["Se", "4a", 0.1666, 0.632, 0.7378]], "relaxed_in": "r²SCAN+rVV10", "starting_structure": "a calculated one from the Alexandria database"}, "values": {"electron_mass_mₑ": 1.2, "electron_masses_by_direction_mₑ": {"along a": 0.82, "along c": 1.2, "along b": 2.6}, "electron_density_of_states_mass_mₑ": 1.8, "effective_density_of_conduction_states_at_300_K_per_cm3": 6.2e+19, "conduction_bottom_at": "Γ", "distance_to_the_next_conduction_band_eV": 0.0, "hole_mass_mₑ": 0.63, "hole_masses_by_direction_mₑ": {"along c": 0.35, "along b": 0.77, "along a": 1.6}, "hole_density_of_states_mass_mₑ": 1.2, "effective_density_of_valence_states_at_300_K_per_cm3": 3.4e+19, "valence_top_at": "near k = (0.4, 0, 0)", "distance_to_the_next_valence_band_eV": 0.0}, "ground_state": {"method": "r²SCAN+rVV10", "program": "dft", "energy_above_hull_meV_per_atom": 117, "magnetic_order": "none"}, "notes_on_the_results": {"notes": ["The remaining notes are on the crystal's structure and ground state.", "The crystal's relaxation moved far from the starting structure."]}, "run_times": {"this_property": ["r²SCAN+rVV10 single point with band energies, 6 runs (16 atoms, 24 k-points): from 14 s (bands at 36 k-points) to 52 s (bands at 320 k-points) on 16 vCPUs (AMD EPYC), summing to 4.0 min.", "r²SCAN+rVV10 single point with band energies (16 atoms, 24 k-points, bands at 1 k-point): 15 s on 4 vCPUs (AMD EPYC).", "BoltzTraP2, band interpolation and Boltzmann transport (16 atoms, 7 bands, 684 irreducible k-points): 12 s on 4 vCPUs (AMD EPYC).", "Together these used 65 vCPU-minutes."]}}